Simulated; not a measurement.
{"formula": "Pb2SBr2", "space_group": "Cmcm", "property": "band gap", "method": {"name": "HSE06, without phonons or spin–orbit coupling, but for the values that name the coupling", "program": "dft", "known_error": "In our tests on ten halides of Tl or Pb, HSE06 without spin–orbit coupling missed the measured gap by 0.3 eV on average, either way."}, "notes": ["HSE06's band edges were sought on its k-mesh, at points where the ground state's bands lie at or near their edges, and where its own levels pointed to a narrower gap. So a place that symmetry doesn't fix is usually taken from those bands, and is only rough.", "The change that spin–orbit coupling makes to the gap is from HSE06 made self-consistent with it.", "In our tests on five halides of Tl or Pb, HSE06's gap with the coupling was 0.4 to 1.0 eV narrower than the measured one.", "Coordinates of k are in the reciprocal axes of the conventional cell."], "structure": {"cell": {"a": 4.23, "b": 14.122, "c": 10.349}, "sites": [["Pb", "4a", 0, 0, 0], ["Pb", "4c", 0, 0.2895, 0.25], ["S", "4c", 0, 0.9122, 0.25], ["Br", "8f", 0, 0.3508, 0.5603]], "relaxed_in": "r²SCAN+rVV10", "starting_structure": "a calculated one, made by putting other elements into a structure from the Materials Project or the Crystallography Open Database and relaxing it with the learned potential PET-OMat"}, "values": {"band_gap_eV": 2.39, "gap_type": "indirect", "valence_top_at": "near k = (0.2, 0, 0)", "conduction_bottom_at": "near k = (0, 1, 0.26)", "least_direct_gap_eV": 2.61, "least_direct_gap_at": "near k = (0, 1, 0.12)", "band_gap_with_spin_orbit_eV": 1.79, "least_direct_gap_with_spin_orbit_eV": 1.91}, "ground_state": {"method": "r²SCAN+rVV10", "program": "dft", "energy_above_hull_meV_per_atom": 29, "band_gap_eV": 2.0, "band_gap_with_spin_orbit_eV": 1.39, "magnetic_order": "none"}, "run_times": {"this_property": ["HSE06 single point with band energies, 2 runs (10 atoms): 6 s (12 k-points, bands at 3 k-points) and 26 s (48 k-points, bands at 4 k-points) on 16 vCPUs.", "HSE06+SOC single point with band energies (10 atoms, 12 k-points, bands at 3 k-points): 91 s on 16 vCPUs (Intel Xeon).", "Together these used 33 vCPU-minutes."]}}